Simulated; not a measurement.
{"material": "amorphous SiO₂/largely crystalline HfO₂ with an oxide layer of 75% Pa and 25% V", "family": "dipole layers between amorphous silica and largely crystalline hafnia", "design": {"dopant": "V", "codopant": "Pa", "share": 75}, "added_cations_1e14_per_cm2": {"Pa": 5.44, "V": 1.81}, "method": "Learned potentials made this structure. NEP89 quenched the two films, and PET-MAD relaxed them, and then, with every mass set to 25 u, melted the middle of the stack at 5000 K, held it at 3200 K for 4.5 ps, cooled it to 1400 K in 9 ps and then to 100 K, and relaxed it. r²SCAN at 500 eV (PAW, Γ point, dipole correction) then relaxed it for up to 12 steps, towards 0.12 eV/Å. Atoms tagged 0 stayed where the potentials put them, and those tagged 2 moved as one body. The undoped stacks' and crystalline oxides' values were calculated beforehand in the DFT code, with the same PAW files. A threshold shift is the vacuum step of a blank, which is the same stack with a layer of HfO₂, less this stack's.", "check_against_measurements": "This method missed its check: for six elements, differences between mean shifts were 0.32 V off, where 0.25 was allowed and predicting no change gives 0.44. That supports a large change's direction, and not its size. The other quantities are unchecked. No measured shift was compared for Pa. No measured shift was compared for V.", "limits": "There is no silicon channel, gate metal or fixed charge, and the layer was put at the interface by hand. The potentials have no explicit long-range electrostatics. PET-MAD's energies favour large dipoles more than r²SCAN's do, so it probably exaggerates differences between layers. The slab's free faces can set its gap. The melt's height is fixed by an assumed volume for each oxide, which the added thickness mostly repeats.", "note": "This is one small glass. Its step scatters from glass to glass by 0.6 to 1.2 V, depending on the layer, so only the mean of many is a prediction. A state's shares are as the DFT code divides it among the atoms, and another division would give other shares.", "zero_of_the_shifts": "The blank only adds HfO₂ to HfO₂, which should shift nothing, yet its vacuum step lies 0.26 ± 0.05 V from that of the stack with no layer, for an unknown cause. So the zero of these shifts is unsure by about that much, and those from the blank were mostly more negative than the measured ones.", "threshold_shift_of_all_cells_V": {"mean": -0.267, "standard_error": 0.06, "cells": 127, "mean_from_the_stack_with_no_layer": -0.001}, "r2SCAN": {"vacuum_step_hafnia_less_silica_eV": -1.183, "slab_gap_eV": 2.687, "highest_filled_state_shares": {"O": 0.95, "Si": 0.0, "Hf": 0.05, "Pa": 0.0, "V": 0.0}, "lowest_empty_state_shares": {"O": 0.29, "Si": 0.0, "Hf": 0.03, "Pa": 0.03, "V": 0.65}, "threshold_shift_V": -0.206, "largest_force_left_eV_per_angstrom": 1.201, "dopants": {"Pa": {"effective_coordination_number": 5.28, "oxygen_bond_angstrom": 2.158, "share_of_its_oxygens_on_Si": 0.38, "share_of_its_oxygens_on_Hf": 0.48}, "V": {"effective_coordination_number": 3.99, "oxygen_bond_angstrom": 1.71, "share_of_its_oxygens_on_Si": 0.0, "share_of_its_oxygens_on_Hf": 0.75}}, "Si_O_Si_bridges": 42, "oxygens_on_one_Si": 12, "O_O_bonds": 0}, "structure_from_the_learned_potentials": {"cell_angstrom": [10.5, 10.5, 30.0], "elements": "O O O Si O O Si Si O O O O O O Si O O Si Si O O O Si O O Si Si Si Si O O O Si Si O O O O O O O O O Si O Si O O O O O O Si Si Si O Si O Si O Si O O Si O Si Si O O O O O O O Hf O O O Hf O O O Hf O O O O Hf Hf Hf O Hf Hf Hf O Hf Hf O Hf O Hf Hf O O O Hf Hf O O O O O Hf O O O Hf O O O Hf Hf O Hf O Hf Hf O O O O O O O O O Hf O O O O O O O Pa O O O O O O V O O Pa O Pa V O O Pa O Pa O O O O O O O O Pa", "tags": "0010101110110011100001100000111101010111100011001100110001111111000011002121222112111212221121211121112122122111121222122221211111122211222212121111111111111111111111111111", "positions_angstrom": [[1.993, 1.491, 8.93], [4.124, 2.274, 7.533], [1.616, 9.645, 12.445], [9.264, 4.665, 6.008], [8.454, 9.36, 10.37], [5.684, 2.677, 5.501], [4.734, 10.015, 9.589], [2.423, 3.044, 11.253], [7.926, 1.356, 9.941], [8.797, 4.752, 7.563], [7.229, 8.032, 12.353], [0.775, 5.542, 9.278], [2.145, 7.383, 7.993], [10.11, 0.345, 8.685], [6.488, 4.418, 11.107], [10.3, 10.099, 14.332], [3.342, 3.379, 9.927], [0.971, 0.713, 7.922], [4.201, 2.12, 5.927], [4.209, 0.537, 5.565], [8.827, 8.846, 6.018], [8.574, 2.17, 18.584], [8.624, 0.041, 9.258], [0.707, 1.694, 6.639], [6.186, 9.282, 5.997], [2.077, 8.446, 6.76], [9.853, 7.606, 6.328], [4.667, 9.713, 6.386], [6.614, 7.943, 13.875], [2.963, 5.768, 14.501], [3.06, 3.911, 12.471], [6.721, 4.45, 9.476], [0.854, 7.152, 8.957], [10.409, 4.591, 10.292], [7.365, 2.613, 7.632], [7.526, 4.836, 12.304], [4.688, 10.034, 7.974], [3.246, 9.814, 10.237], [1.638, 8.184, 14.774], [0.574, 7.944, 10.314], [5.003, 7.704, 13.688], [10.065, 7.369, 7.954], [2.804, 2.816, 5.354], [7.881, 3.848, 8.55], [5.275, 0.999, 9.993], [6.576, 1.383, 10.873], [1.689, 9.894, 7.365], [1.978, 3.761, 7.631], [10.027, 5.691, 11.455], [5.236, 5.428, 11.214], [3.549, 8.567, 6.085], [7.71, 10.076, 8.021], [2.823, 10.414, 11.717], [0.442, 7.024, 11.68], [2.926, 2.761, 8.5], [8.186, 3.61, 5.335], [1.425, 3.113, 6.246], [5.802, 8.945, 10.243], [9.81, 10.12, 15.878], [7.198, 6.733, 14.819], [7.084, 9.196, 11.254], [0.076, 3.147, 17.076], [6.311, 2.829, 11.519], [0.77, 8.978, 13.669], [9.304, 6.249, 5.592], [7.235, 2.443, 6.01], [7.643, 9.903, 6.411], [7.726, 0.898, 5.719], [9.13, 3.766, 9.708], [10.336, 7.878, 12.891], [0.268, 4.088, 5.675], [0.856, 7.983, 5.776], [8.327, 5.042, 24.612], [9.579, 8.488, 20.98], [1.783, 3.289, 24.236], [6.828, 0.179, 11.945], [8.324, 1.543, 24.608], [0.311, 10.291, 22.851], [9.698, 8.54, 23.137], [4.244, 1.52, 20.972], [4.112, 7.092, 18.728], [0.309, 3.292, 22.849], [2.684, 10.248, 17.155], [2.948, 4.002, 19.083], [9.413, 5.132, 21.102], [3.034, 10.297, 22.653], [0.353, 3.074, 19.648], [1.783, 10.29, 24.238], [1.784, 6.789, 24.232], [7.034, 6.79, 24.24], [6.724, 9.402, 14.549], [4.847, 3.369, 20.414], [4.449, 8.542, 23.135], [3.203, 10.256, 20.482], [3.078, 8.542, 24.604], [8.245, 10.156, 20.518], [8.384, 6.759, 20.289], [9.012, 4.947, 18.753], [7.03, 3.29, 24.237], [1.941, 8.622, 20.702], [0.458, 4.828, 18.667], [3.486, 3.569, 14.484], [0.634, 1.541, 24.664], [9.289, 5.197, 15.534], [3.078, 5.04, 24.603], [9.697, 1.54, 23.137], [0.059, 1.48, 18.419], [5.886, 8.544, 24.665], [5.559, 3.289, 22.847], [0.903, 3.484, 10.937], [9.186, 1.462, 21.041], [6.739, 0.125, 19.245], [8.712, 3.351, 20.384], [3.036, 6.792, 22.649], [5.118, 2.757, 18.435], [5.562, 6.792, 22.85], [4.445, 1.54, 23.137], [0.636, 5.043, 24.662], [4.299, 5.191, 21.022], [8.285, 10.291, 22.654], [7.032, 10.29, 24.237], [9.695, 5.041, 23.137], [8.328, 8.54, 24.61], [5.66, 8.444, 19.016], [0.636, 8.538, 24.663], [3.117, 6.845, 20.449], [0.495, 8.694, 19.347], [4.715, 2.07, 14.296], [4.407, 8.568, 20.948], [9.604, 10.202, 19.015], [5.292, 0.628, 16.613], [8.284, 6.79, 22.654], [0.312, 6.79, 22.843], [5.885, 5.04, 24.662], [7.089, 8.397, 20.504], [1.187, 5.677, 16.939], [4.448, 5.04, 23.133], [5.883, 1.54, 24.663], [3.03, 3.286, 22.65], [3.076, 1.542, 24.613], [8.543, 0.559, 16.263], [8.281, 3.294, 22.653], [1.604, 0.241, 19.249], [5.564, 10.292, 22.844], [7.354, 4.288, 14.363], [9.44, 8.556, 16.223], [6.773, 8.622, 17.311], [2.851, 0.286, 15.226], [1.317, 6.36, 19.687], [4.084, 9.924, 18.707], [6.927, 3.356, 16.064], [10.343, 3.764, 15.452], [4.15, 10.165, 12.582], [1.385, 3.588, 14.729], [8.121, 7.114, 16.969], [2.628, 1.871, 17.401], [6.953, 1.41, 17.453], [3.584, 3.21, 17.753], [9.48, 7.446, 18.686], [5.222, 4.695, 13.935], [4.768, 10.407, 14.586], [9.228, 2.908, 14.522], [3.898, 6.148, 12.659], [3.888, 8.674, 16.266], [2.01, 6.629, 11.903], [6.946, 6.586, 18.787], [6.758, 3.563, 20.325], [2.466, 1.491, 11.671], [1.656, 8.499, 17.676], [3.803, 4.254, 16.423], [0.555, 0.252, 16.769], [2.635, 7.013, 16.349]]}, "structure_after_r2SCAN": {"cell_angstrom": [10.5, 10.5, 30.0], "elements": "O O O Si O O Si Si O O O O O O Si O O Si Si O O O Si O O Si Si Si Si O O O Si Si O O O O O O O O O Si O Si O O O O O O Si Si Si O Si O Si O Si O O Si O Si Si O O O O O O O Hf O O O Hf O O O Hf O O O O Hf Hf Hf O Hf Hf Hf O Hf Hf O Hf O Hf Hf O O O Hf Hf O O O O O Hf O O O Hf O O O Hf Hf O Hf O Hf Hf O O O O O O O O O Hf O O O O O O O Pa O O O O O O V O O Pa O Pa V O O Pa O Pa O O O O O O O O Pa", "tags": "0010101110110011100001100000111101010111100011001100110001111111000011002121222112111212221121211121112122122111121222122221211111122211222212121111111111111111111111111111", "positions_angstrom": [[1.993, 1.491, 8.93], [4.124, 2.274, 7.533], [1.39, 9.89, 12.334], [9.264, 4.665, 6.008], [8.438, 9.426, 10.406], [5.684, 2.677, 5.501], [4.728, 10.076, 9.586], [2.488, 3.123, 11.264], [7.928, 1.393, 9.923], [8.797, 4.752, 7.563], [7.182, 8.135, 12.38], [0.768, 5.547, 9.276], [2.145, 7.383, 7.993], [10.11, 0.345, 8.685], [6.412, 4.528, 10.997], [10.15, 10.223, 14.329], [3.365, 3.403, 9.907], [0.971, 0.713, 7.922], [4.201, 2.12, 5.927], [4.209, 0.537, 5.565], [8.827, 8.846, 6.018], [8.699, 2.689, 18.594], [8.62, 0.067, 9.253], [0.707, 1.694, 6.639], [6.186, 9.282, 5.997], [2.077, 8.446, 6.76], [9.853, 7.606, 6.328], [4.667, 9.713, 6.386], [6.685, 8.034, 13.945], [3.034, 6.032, 14.61], [3.151, 3.996, 12.468], [6.695, 4.528, 9.379], [0.854, 7.152, 8.957], [10.426, 4.604, 10.314], [7.365, 2.613, 7.632], [7.49, 5.034, 12.117], [4.688, 10.034, 7.974], [3.264, 9.897, 10.292], [1.644, 8.529, 14.7], [0.624, 7.933, 10.332], [5.075, 7.753, 13.898], [10.065, 7.369, 7.954], [2.804, 2.816, 5.354], [7.881, 3.848, 8.55], [5.264, 1.062, 9.966], [6.566, 1.472, 10.834], [1.689, 9.894, 7.365], [1.978, 3.761, 7.631], [10.118, 5.695, 11.511], [5.12, 5.494, 11.122], [3.549, 8.567, 6.085], [7.71, 10.076, 8.021], [2.775, 10.483, 11.754], [0.518, 7.041, 11.72], [2.926, 2.761, 8.5], [8.186, 3.61, 5.335], [1.425, 3.113, 6.246], [5.793, 9.014, 10.246], [9.837, 10.376, 15.929], [7.379, 6.831, 14.812], [7.057, 9.276, 11.266], [0.076, 3.431, 16.756], [6.319, 2.935, 11.409], [0.637, 9.164, 13.585], [9.304, 6.249, 5.592], [7.235, 2.443, 6.01], [7.643, 9.903, 6.411], [7.726, 0.898, 5.719], [9.121, 3.803, 9.739], [10.328, 7.935, 12.879], [0.268, 4.088, 5.675], [0.856, 7.983, 5.776], [8.404, 5.624, 24.569], [9.651, 9.146, 21.004], [1.86, 3.872, 24.193], [6.753, 0.269, 11.939], [8.402, 2.125, 24.564], [0.388, 10.873, 22.807], [9.775, 9.122, 23.094], [4.268, 2.063, 20.942], [4.186, 7.692, 18.668], [0.386, 3.874, 22.806], [2.692, 10.776, 17.107], [3.187, 4.617, 18.972], [9.36, 5.688, 20.841], [3.111, 10.879, 22.61], [0.364, 3.71, 19.436], [1.861, 10.872, 24.195], [1.861, 7.371, 24.188], [7.111, 7.372, 24.196], [6.833, 9.498, 14.579], [4.872, 3.893, 20.334], [4.527, 9.124, 23.091], [3.23, 10.772, 20.437], [3.155, 9.124, 24.561], [8.36, 10.778, 20.43], [8.322, 7.505, 20.515], [9.164, 5.622, 17.752], [7.108, 3.872, 24.193], [2.012, 9.105, 20.643], [0.507, 5.451, 18.467], [3.625, 3.302, 14.403], [0.712, 2.123, 24.621], [9.661, 5.282, 14.876], [3.155, 5.622, 24.559], [9.774, 2.122, 23.094], [0.19, 2.001, 18.241], [5.964, 9.126, 24.621], [5.637, 3.871, 22.803], [0.954, 3.504, 10.945], [9.34, 2.024, 21.026], [6.818, 0.616, 19.115], [8.765, 3.838, 20.346], [3.113, 7.374, 22.605], [5.07, 2.967, 18.428], [5.639, 7.374, 22.807], [4.522, 2.122, 23.093], [0.714, 5.625, 24.619], [4.41, 5.742, 20.987], [8.362, 10.873, 22.61], [7.11, 10.873, 24.193], [9.773, 5.623, 23.094], [8.405, 9.122, 24.567], [5.709, 9.056, 19.034], [0.714, 9.12, 24.62], [3.195, 7.364, 20.358], [0.574, 9.16, 19.262], [5.184, 2.143, 13.749], [4.461, 9.138, 20.905], [9.719, 10.734, 18.96], [5.778, 1.033, 16.358], [8.361, 7.373, 22.611], [0.389, 7.372, 22.799], [5.963, 5.622, 24.618], [7.106, 9.126, 20.595], [1.561, 6.038, 16.894], [4.526, 5.622, 23.089], [5.961, 2.122, 24.62], [3.108, 3.868, 22.606], [3.154, 2.124, 24.569], [8.717, 0.954, 16.394], [8.359, 3.876, 22.609], [1.634, 0.627, 19.197], [5.641, 10.874, 22.8], [7.507, 4.539, 14.175], [9.526, 8.87, 16.467], [6.758, 8.785, 17.29], [3.243, 1.434, 15.367], [1.397, 6.85, 19.606], [4.129, 10.499, 18.625], [7.108, 3.804, 16.002], [10.435, 3.757, 15.056], [3.93, 10.036, 12.796], [1.51, 3.482, 14.44], [8.163, 7.338, 17.158], [2.356, 2.353, 17.724], [7.105, 2.055, 17.412], [3.588, 3.546, 17.746], [9.47, 7.921, 18.89], [5.281, 4.781, 13.905], [5.006, 10.678, 14.52], [9.147, 2.946, 14.273], [3.987, 6.179, 12.79], [3.831, 9.426, 16.023], [2.07, 6.689, 12.04], [6.997, 7.024, 19.109], [6.808, 3.965, 20.172], [2.619, 1.595, 11.753], [1.79, 8.903, 17.58], [3.931, 4.16, 16.217], [0.683, 0.591, 16.646], [2.784, 7.504, 16.19]]}, "run_times": ["melt and quench of 2 cells with the learned potential PET-MAD, 64 runs (172 atoms): 1,989 to 6,439 s each on 4 vCPUs (AMD EPYC, Intel Xeon).", "r²SCAN relaxation, 128 runs (172 atoms): 423 to 2,079 s each on 16 vCPUs (AMD EPYC, Intel Xeon).", "HSE06 single point, 4 runs (172 atoms): 623 to 1,666 s each on 16 vCPUs (AMD EPYC, Intel Xeon)."]}